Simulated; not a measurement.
{"formula": "MgCrV(PO4)2F2", "space_group": "P-1", "property": "a calculation that gave no result", "of": {"calculation": "a core-hole calculation", "settings": {"element": "P", "functional": "hse06"}}, "method": {"name": "a core-hole calculation in HSE06, for the crystal as relaxed in r²SCAN+U (U = 1 eV on Cr and 1 eV on V)", "program": "dft"}, "notes": ["The remaining notes are on the crystal's structure and ground state.", "In our tests on oxides, the gap in r²SCAN with a U missed measured ones by 0.5 eV on average, and was about as often too wide as too narrow.", "r²SCAN+U can choose the wrong magnetic order, or give one to a crystal that really has none."], "structure": {"cell": {"a": 5.087, "b": 5.384, "c": 7.277, "alpha": 110.87, "beta": 108.65, "gamma": 91.8}, "sites": [["Mg", "1a", 0, 0, 0], ["Cr", "1c", 0, 0.5, 0], ["V", "1f", 0.5, 0, 0.5], ["P", "2i", 0.3834, 0.6038, 0.7453], ["O", "2i", 0.1791, 0.6812, 0.8688], ["O", "2i", 0.3095, 0.3103, 0.0897], ["O", "2i", 0.3231, 0.3014, 0.6261], ["O", "2i", 0.3466, 0.769, 0.6112], ["F", "2i", 0.1443, 0.8538, 0.2311]], "relaxed_in": "r²SCAN+U (U = 1 eV on Cr and 1 eV on V)", "starting_structure": "a calculated one from the Materials Project"}, "ground_state": {"method": "r²SCAN+U", "program": "dft", "energy_above_hull_meV_per_atom": 39, "magnetic_order": "antiferromagnetic"}, "notes_on_the_results": {"notes": ["The supercell needed more memory than a run is given here."]}, "run_times": {"this_calculation": ["HSE06 single point (30 atoms, 32 k-points, spin-polarised): 11 min on 16 vCPUs (AMD EPYC).", "PBEsol+U DFPT permittivity and Born charges with their ground state (30 atoms, 64 k-points, further k-points of its own for the field's response, spin-polarised): 2.1 min on 16 vCPUs (AMD EPYC).", "pydefect, image-charge correction: 2 s on 4 vCPUs (AMD EPYC).", "HSE06 ΔSCF core-level binding energy from a ground state and a core-hole run, out of memory (120 atoms, 8 k-points, spin-polarised): 31 s on 32 vCPUs (Intel Xeon).", "Together these used 3.7 vCPU-hours."]}}